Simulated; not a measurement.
{"fragment": "Mo((CH3)3CN)(N(CH3)2)2", "formula": "MoC8H21N3", "covered_by": "O*, 16 in the cell, or 9.1 a nm²", "face": "Mo(110)", "about": "Part of a network of reactions for the thermal atomic layer deposition of Mo on itself. The slab was cut from the crystal at rev-vdW-DF2's lattice (a = 3.149 Å), and is 6.7 Å thick, with its lowest 50% of atoms held. In rev-vdW-DF2's tests of this slab with Cl, CO and an adatom, a finer k-mesh than the energies' moved an energy of adsorption by up to 0.03 eV (1.5%), a wider cell (where the site was the same) by 0.02 eV (0.8%), and more held layers by 0.02 eV (0.9%), where the percentages are of those energies' mean size. ", "method": "Plane-wave PAW DFT in our DFT code. rev-vdW-DF2 made the structures and vibrations, from starts that learned potentials proposed, and r²SCAN+rVV10, optB88-vdW and RPBE are single points on those structures. optB88-vdW is close kin to rev-vdW-DF2, so their agreement shows little. RPBE has no dispersion, so it binds large fragments too weakly, to the slab and to each other. A star marks what is adsorbed. Energies are electronic, with no zero-point energy unless they say so. PET-MAD ran with D3 dispersion. The slab is Mo100, with its lowest 50 atoms held, in a cell of 1.75 nm² by 25 Å, with a dipole correction. Its k-mesh is 2×2 shifted for structures and 3×3 for energies, which are extrapolated from a Gaussian smearing of 0.2 eV. Each energy had a search for lower electronic states. rev-vdW-DF2's also tested for a magnet, and the other methods have spin only where it found one. In a bond or a structure the slab's atoms are marked (s) and the layer's (l), and z is from the slab's highest atom under the layer alone. Atoms count as bonded within 1.22 times the sum of their covalent radii plus 0.1 Å, and hollows of different stacking aren't told apart. Wavenumbers are with the slab held still, so by the reduced mass the stretch of a bond to one of its atoms is too low, by up to about half where that atom is much the lighter. The layer is held still too, so the stretch of a heavy atom's bond to one of its light atoms can be several times too low. The layer's copies are spectators, and whatever the equation names is added to them. Every structure has that same count, which stay whole on the slab but are arranged anew, and its energy is taken against the layer alone, as its own search arranged it, which needn't be the lowest way. What is added can squeeze the spectators into the rest of a small cell, which can cost more than on a wide face at this coverage. Only a metal atom that is added, bare or in a complex, may bond to spectators, and not if one of its ligands is their like. Any other bond to one counts as another species, and so as another step. Whether such a layer would form, or last at a process's temperature, isn't tested here.", "the_layer_alone_in_rev-vdW-DF2": {"copies_by_their_bonds": {"O to 3 Mo": 15, "O to 4 Mo": 1}}, "known_errors": ["Against 9 binding energies of H, O and small molecules on Ru, Rh and Ir, derived from measurements, the mean absolute error was 0.33 eV (29% of the mean size) in rev-vdW-DF2, 0.49 (43%) in r²SCAN+rVV10, 0.33 (29%) in optB88-vdW and 0.29 (25%) in RPBE. In rev-vdW-DF2, all of them were too strong. RPBE's error is mostly that of NH₃ and two alkanes, which it binds too weakly or not at all. In rev-vdW-DF2, 7 differences between them of over 0.2 eV (0.61 on average) were 25% off, and 100% had the right sign. So rev-vdW-DF2 missed our pass mark (0.2 eV and 25%, with differences under 50% off and 85% right in sign). Trends between faces are barely tested. No measured case had a halogen, a precursor or a large ligand, or was on Mo or a compound.", "In all 26 whole reactions that were checked against tabulated enthalpies (of metal halides, carbonyls and RuO₄), all four methods put the way from the gaseous precursor to the film too far uphill, by a mean 1.6 to 1.9 eV a molecule (47% to 57% of the mean size). Their spread doesn't show this error, and how it's shared among the steps is unknown.", "That check is of clean faces. Among spectators only two values were checked, water's binding among O on Ru and CO's barrier to burning among O on Rh (with 0.44 of a layer, against the measured 0.5), and the mean absolute error was 0.18 eV (20% of the mean size) in rev-vdW-DF2, 0.33 (37%) in r²SCAN+rVV10, 0.18 (21%) in optB88-vdW and 0.27 (30%) in RPBE. These are too few for a pass.", "A lower arrangement may exist. A fragment that is no step's reactant has seldom had such a start.", "Of 161 random states and tops on covered faces, a search twice as long from another seed found one lower by over 0.1 eV for 29 (18%), by 1.12 eV at most, and only a higher one for 25. It found one for 1 of the 2 that had none.", "In 14 random cases with no spin in the narrower cells, VASP's r²SCAN+rVV10 gave the saddles' heights over their two ends within 0.008 eV of this program's on average (1.0% of their mean size), and 0.04 eV at worst."], "search": "The learned potential PET-MAD relaxed 56 starts, and then 32 changes to the lowest. Another learned potential relaxed the lowest again. DFT relaxed 4 of the proposed structures.", "reaction": "Mo(solid) + 8 CH4(g) + 3 NH3(g) → Mo((CH3)3CN)(N(CH3)2)2* + 10 H2(g)", "its_energy_eV": {"covered": {"rev-vdW-DF2": 4.18, "r²SCAN+rVV10": 4.78, "optB88-vdW": 3.86, "RPBE": 8.85, "range": "4.99 eV, 92% of their mean size (0.92 eV without RPBE)", "signs": "agree"}, "clean": {"rev-vdW-DF2": 3.47, "r²SCAN+rVV10": 4.04, "optB88-vdW": 3.19, "RPBE": 7.73}}, "rise_from_the_clean_face_eV": {"rev-vdW-DF2": 0.71, "r²SCAN+rVV10": 0.74, "optB88-vdW": 0.68, "RPBE": 1.12, "range": "0.44 eV, 54% of their mean size (0.06 eV without RPBE)", "signs": "agree"}, "in_rev-vdW-DF2": {"bonded": "Mo to 4 Mo; C to 1 Mo; H to 1 Mo; N to 2 Mo; N to 1 Mo", "bonded_on_the_clean_face": "Mo to 4 Mo; C to 1 Mo; N to 2 Mo; N to 1 Mo", "bonds_to_the_slab_Å": {"Mo1–Mo(s)": [2.48, 2.9, 3.0, 3.1], "C11–Mo(s)": [2.63], "H13–Mo(s)": [2.16], "N15–Mo(s)": [2.16, 2.28], "N29–Mo(s)": [2.23]}, "own_bonds_Å": {"C2–C6": 1.54, "C6–C7": 1.54, "C6–C11": 1.53, "Mo1–N15": 1.96, "C6–N15": 1.51, "Mo1–N20": 1.97, "C16–N20": 1.46, "N20–C21": 1.46, "Mo1–N29": 2.14, "C25–N29": 1.48, "N29–C30": 1.48}, "bader_charge_e": -0.31, "bader_charges_e": {"Mo1": 1.2, "C2": 0.01, "C6": 0.32, "C7": 0.01, "C11": -0.08, "N15": -1.2, "C16": 0.32, "N20": -1.05, "C21": 0.32, "C25": 0.29, "N29": -1.09, "C30": 0.28}, "work_function_eV": {"the_layer_alone": 5.62, "with_it": 4.38}, "wavenumbers_cm-1": "49 67 81 91 116 124 131 140 148 161 173 184 195 199 209 225 243 249 265 283 285 295 321 324 340 364 375 388 420 452 480 500 503 542 597 764 869 881 884 896 917 918 970 985 1002 1004 1040 1060 1084 1092 1105 1114 1127 1181 1187 1196 1210 1273 1346 1366 1371 1373 1395 1400 1401 1404 1413 1416 1423 1424 1433 1434 1437 1445 1447 1451 1455 1467 2604 2890 2891 2895 2898 2900 2938 2943 2944 2947 2958 2976 2991 2997 3005 3017 3028 3032 3042 3045 3059", "to_the_nearest_spectators_Å": ["H14–O(l) 2.26", "H27–O(l) 2.33", "H22–O(l) 2.51"], "structure_Å": "Mo1 0.00 0.00 1.98; C2 3.38 -0.69 3.31; H3 2.59 -1.40 3.55; H4 4.01 -0.54 4.21; H5 4.01 -1.15 2.54; C6 2.83 0.66 2.83; C7 2.11 1.44 3.95; H8 1.86 2.45 3.61; H9 2.77 1.52 4.83; H10 1.18 0.94 4.28; C11 4.01 1.54 2.40; H12 4.67 1.78 3.24; H13 4.69 0.97 1.70; H14 3.67 2.51 2.00; N15 1.89 0.42 1.68; C16 0.06 -1.65 4.46; H17 -0.58 -1.54 5.36; H18 0.40 -2.70 4.41; H19 0.93 -1.01 4.59; N20 -0.71 -1.31 3.26; C21 -1.92 -2.12 3.24; H22 -1.67 -3.19 3.23; H23 -2.54 -1.91 4.13; H24 -2.53 -1.91 2.35; C25 -2.65 1.12 2.92; H26 -2.42 0.86 3.97; H27 -3.40 1.93 2.91; H28 -3.09 0.24 2.43; N29 -1.43 1.57 2.22; C30 -0.94 2.76 2.96; H31 -1.69 3.57 2.90; H32 0.01 3.13 2.56; H33 -0.81 2.51 4.04; Mo(s) -1.34 1.64 -0.01; Mo(s) -0.62 -0.90 -0.25; Mo(s) 1.31 1.77 -0.07; Mo(s) 2.16 -0.79 -0.10; Mo(s) 4.11 1.76 -0.22; O(l) 1.81 3.40 1.07; O(l) -3.65 3.32 1.06; O(l) -1.13 -4.32 1.06"}, "run_times": ["a search for a fragment's layers with the learned potential PET-MAD (137 atoms): 3,365 s on 16 vCPUs (AMD EPYC).", "anneals by molecular dynamics, and relaxations with a learned potential, and not DFT (116 atoms): 121 s on one shared H100.", "relaxations with a learned potential, and not DFT, 2 runs (116 to 149 atoms): 2 s each on one shared H100.", "rev-vdW-DF2 relaxation of a slab in our DFT code, 8 runs (116 to 149 atoms): 97 to 3,016 s each on 16 vCPUs (AMD EPYC, Intel Xeon).", "rev-vdW-DF2 single point on a slab in our DFT code, with a search for lower electronic states, 3 runs (116 atoms): 46 to 705 s each on 16 vCPUs (AMD EPYC).", "a search for a fragment's poses with the learned potential PET-MAD (133 atoms): 343 s on 16 vCPUs (AMD EPYC).", "a search for a fragment's poses among spectators with the learned potential PET-MAD (149 atoms): 411 s on 16 vCPUs (AMD EPYC).", "r²SCAN+rVV10 single point on a slab in our DFT code, with a search for lower electronic states, 2 runs (116 to 149 atoms): 399 to 1,465 s each on 16 vCPUs (AMD EPYC, Intel Xeon).", "optB88-vdW single point on a slab in our DFT code, with a search for lower electronic states, 2 runs (116 to 149 atoms): 96 to 506 s each on 16 vCPUs (AMD EPYC, Intel Xeon).", "RPBE single point on a slab in our DFT code, with a search for lower electronic states, 2 runs (116 to 149 atoms): 96 to 374 s each on 16 vCPUs (AMD EPYC, Intel Xeon).", "a run of our DFT code that needed more memory (149 atoms): 346 s on 16 vCPUs (AMD EPYC).", "rev-vdW-DF2 single point on a slab in our DFT code, with a search for lower electronic states (149 atoms): 376 s on 32 vCPUs (AMD EPYC).", "rev-vdW-DF2 force constants of an adsorbate by finite differences in our DFT code, 6 runs (149 atoms): 1,124 to 2,542 s each on 16 vCPUs (AMD EPYC)."]}